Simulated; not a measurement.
{"formula": "CsLiPbCl6", "space_group": "P312", "property": "effective masses", "method": {"name": "r²SCAN+rVV10 without spin–orbit coupling or phonons, as the bare bands' conductivity masses, averaged over each edge's carriers at 300 K", "program": "The DFT code and BoltzTraP2 26.3.1", "known_error": "We have no test on bands as narrow as its holes', whose masses depend strongly on the functional, and whose real carriers often hop as small polarons, while in our tests the electrons' masses of 12 semiconductors were 8% off HSE06's."}, "notes": ["A carrier's mass is the harmonic mean over directions.", "The distance to the next band is the least at one k-point, among the states within 0.1 eV of the edge.", "A density-of-states mass gives the effective density of states at 300 K, and can lie under the conductivity mass where a band isn't parabolic.", "Values are capped at 50 mₑ. A heavier mass is only rough, and the interpolation's noise can make it far too light.", "Coordinates of k are in the reciprocal axes of the conventional cell.", "The remaining notes are on the crystal's structure and ground state.", "The gap of a halide in r²SCAN+rVV10 is typically 25 to 35% too narrow, by our tests."], "values": {"electron_mass_mₑ": 2.1, "electron_masses_by_direction_mₑ": {"in the ab plane": 2.1, "along c": 2.0}, "electron_density_of_states_mass_mₑ": 1.6, "effective_density_of_conduction_states_at_300_K_per_cm3": 5.2e+19, "conduction_bottom_at": "Γ", "distance_to_the_next_conduction_band_eV": 4.53, "hole_mass_mₑ": 8.5, "hole_masses_by_direction_mₑ": {"in the ab plane": 6.0, "along c": "over 50"}, "hole_density_of_states_mass_mₑ": 24, "effective_density_of_valence_states_at_300_K_per_cm3": 2.9e+21, "valence_top_at": "near k = (0.22, −0.11, 0.22)", "distance_to_the_next_valence_band_eV": 0.0}, "structure": {"cell": {"a": 6.557, "c": 7.802}, "sites": [["Cs", "1a", 0, 0, 0], ["Li", "1d", "1/3", "2/3", 0.5], ["Pb", "1f", "2/3", "1/3", 0.5], ["Cl", "6l", 0.3668, 0.0003, 0.6874]], "relaxed_in": "r²SCAN+rVV10", "starting_structure": "a calculated one from the Alexandria database"}, "ground_state": {"method": "r²SCAN+rVV10", "program": "dft", "energy_above_hull_meV_per_atom": 66, "magnetic_order": "none"}, "notes_on_the_results": {"notes": ["Holes, whose edge lies at a point near k = (0.22, −0.11, 0.22): 5.95 mₑ in the ab plane and 56 along c, with a harmonic mean of 8.48. Their density-of-states mass, with all bands and valleys, is 24.0 mₑ. At the edge's own wavevector, the next band lies 0.06 eV lower. Among the states within 0.1 eV of the edge, that vertical distance falls to zero."]}, "run_times": {"this_property": ["r²SCAN+rVV10 single point with band energies, 2 runs (9 atoms, 48 k-points): 14 s (bands at 1 k-point) and 17 s (bands at 33 k-points) on 4 vCPUs (Intel Xeon).", "r²SCAN+rVV10 single point with band energies, 4 runs (9 atoms, 48 k-points): from 13 s (bands at 179 k-points) to 34 s (bands at 320 k-points) on 16 vCPUs (Intel Xeon), summing to 88 s.", "BoltzTraP2, band interpolation and Boltzmann transport (9 atoms, 9 bands, 443 irreducible k-points): 5 s on 4 vCPUs (AMD EPYC).", "Together these used 26 vCPU-minutes."]}}